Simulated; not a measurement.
{"material": "amorphous Si₀.₇Sr₀.₃O₁.₇ on 4H-SiC", "family": "amorphous insulators on GaN and silicon carbide", "design": {"channel": "4H-SiC", "host": "Si", "guest": "Sr", "share": 0.3, "nitrogen": 0}, "what": "one cell of amorphous Si₀.₇Sr₀.₃O₁.₇", "formula": "Sr12O68Si28", "method": "Quenched from the melt with the learned potential PET-MAD, which also gave the vibrations, and relaxed with its cell in r²SCAN (our DFT code). The gap with vibrations is from one snapshot, so its difference from the gap at rest is noisy. A gap is at Γ. It passes over one filled level for every 20 anions, and up to as many empty ones that are spread over fewer than ten atoms. The optical permittivity is from r²SCAN in VASP.", "check_against_measurements": {"summary": "Barriers for holes were compared with 18 photoemission values from three groups, mostly of simple oxides on GaN. A change of insulator within one group's values was 0.63 eV off, against 1.03 eV for predicting no change, but among the metal oxides alone it was hardly better than predicting no change. Barriers for electrons failed the same check (1.6 eV off, no better than no change), and oxynitrides, the interface's own dipole and the other properties are unchecked.", "properties": {"barrier for holes": {"bar": "missed, with an error in a change of 0.63 eV, where 0.5 was allowed and predicting no change gives 1.03", "least_change_taken_as_resolved": "0.65 eV"}}, "failed": {"barrier for electrons": "an error in a change of 1.63 eV, against a bar of 0.50 and 1.60 for predicting no change"}}, "known_limit": "Against 12 measured cases on GaN and SiC, ten of this method's conduction edges were within about 0.8 eV, as often high as low. MgO's was about 3 eV too low, and that of an oxide of Al and Ti 1.5 eV too high. So a change in the barrier for electrons between insulators was no better than predicting none.", "caveats": ["By our own rule, a cell is partly crystallised if its cations' strongest Bragg peak is over half a perfect crystal's. Glassy ones have 0.15 to 0.4 of it, and some lie between.", "The hybrid's gaps of these glasses can miss those of real films by about 2 eV either way. Silica's is 9.9 eV against a measured 8.9 (Afanas'ev and Stesmans, 2000), and MgO's barriers on GaN are 2.3 eV for holes and 0.1 for electrons, against a measured 1.2 and 2.8 (Supardan and colleagues, 2019)."], "quench_ps": 13.8, "partly_crystallised": false, "density_g_cm3": 2.971, "optical_permittivity_zz": 2.406, "gap_ev": {"r2scan": 4.726, "hse06": 5.788, "dielectric_dependent_pbe0": 8.155, "dielectric_dependent_pbe0_with_vibrations": 7.553}, "cations": {"Si": {"anions_around": 4.036, "median_bond_angstrom": 1.634}, "Sr": {"anions_around": 5.833, "median_bond_angstrom": 2.545}}, "largest_force_left_ev_angstrom": 0.039, "structure_from_learned_potential": {"lattice_angstrom": [[11.802, 0.0, 0.0], [0.0, 11.802, 0.0], [0.0, 0.0, 11.802]], "sites_fractional": [["Sr", 0.5108, 0.3647, 0.2608], ["Si", 0.6692, 0.0617, 0.3365], ["Sr", 0.1664, 0.583, 0.6852], ["O", 0.9139, 0.0082, 0.9246], ["Si", 0.1341, 0.0996, 0.6668], ["O", 0.3525, 0.0183, 0.3555], ["Si", 0.6006, 0.2573, 0.4821], ["Sr", 0.931, 0.1954, 0.8544], ["O", 0.5814, 0.1329, 0.8275], ["O", 0.0159, 0.8923, 0.0809], ["O", 0.635, 0.1232, 0.4549], ["Si", 0.5992, 0.7647, 0.4527], ["O", 0.4451, 0.9879, 0.72], ["O", 0.3723, 0.1993, 0.7934], ["O", 0.6029, 0.6566, 0.5394], ["O", 0.6591, 0.494, 0.6912], ["Sr", 0.0912, 0.7229, 0.9526], ["O", 0.9336, 0.6075, 0.0408], ["Si", 0.1904, 0.3813, 0.1989], ["Si", 0.1265, 0.4615, 0.4329], ["Si", 0.3503, 0.5526, 0.4879], ["Si", 0.8313, 0.8544, 0.3955], ["O", 0.7732, 0.9798, 0.3645], ["O", 0.7876, 0.6802, 0.658], ["Sr", 0.3939, 0.8166, 0.8475], ["O", 0.0779, 0.5708, 0.4919], ["O", 0.0183, 0.3479, 0.9559], ["Si", 0.2546, 0.2321, 0.8553], ["Si", 0.043, 0.1614, 0.2526], ["O", 0.0601, 0.1546, 0.3891], ["O", 0.1285, 0.4659, 0.2937], ["O", 0.4522, 0.5202, 0.3923], ["O", 0.2201, 0.9851, 0.0447], ["O", 0.5691, 0.7822, 0.9656], ["O", 0.1928, 0.8351, 0.2011], ["Sr", 0.2858, 0.2157, 0.4216], ["O", 0.718, 0.7735, 0.3802], ["Si", 0.8895, 0.9333, 0.0299], ["O", 0.8702, 0.2412, 0.4616], ["Si", 0.7997, 0.138, 0.1411], ["Si", 0.6603, 0.6289, 0.6612], ["O", 0.1912, 0.7841, 0.7753], ["O", 0.9842, 0.7789, 0.7031], ["O", 0.931, 0.8231, 0.3144], ["O", 0.9153, 0.1699, 0.2098], ["Si", 0.1286, 0.4261, 0.9444], ["Si", 0.4556, 0.0878, 0.8129], ["O", 0.3187, 0.6644, 0.4086], ["O", 0.0885, 0.9782, 0.7095], ["O", 0.1027, 0.2714, 0.1996], ["O", 0.5815, 0.6818, 0.7656], ["Si", 0.6175, 0.675, 0.8997], ["O", 0.1608, 0.8255, 0.5594], ["O", 0.1782, 0.4425, 0.0763], ["O", 0.5155, 0.7385, 0.3435], ["O", 0.5628, 0.9939, 0.2754], ["O", 0.2286, 0.3643, 0.8641], ["O", 0.3964, 0.0922, 0.147], ["O", 0.6785, 0.3368, 0.3987], ["O", 0.1048, 0.0454, 0.2187], ["O", 0.7881, 0.326, 0.7683], ["Si", 0.8521, 0.8044, 0.6597], ["O", 0.8248, 0.81, 0.0325], ["O", 0.2668, 0.1897, 0.9869], ["Si", 0.0018, 0.2276, 0.491], ["Si", 0.6126, 0.542, 0.0987], ["Si", 0.3236, 0.0738, 0.031], ["O", 0.6516, 0.4126, 0.1043], ["O", 0.2882, 0.7629, 0.0113], ["O", 0.5262, 0.5713, 0.2014], ["O", 0.1507, 0.1699, 0.788], ["O", 0.6425, 0.2828, 0.6102], ["O", 0.7896, 0.2192, 0.0343], ["Si", 0.312, 0.7826, 0.141], ["Sr", 0.6503, 0.0147, 0.6529], ["Si", 0.1078, 0.8438, 0.683], ["Sr", 0.351, 0.9186, 0.5365], ["O", 0.3583, 0.5812, 0.6176], ["O", 0.3435, 0.6672, 0.204], ["O", 0.2385, 0.0981, 0.5836], ["O", 0.8674, 0.8503, 0.5281], ["O", 0.7545, 0.6518, 0.901], ["O", 0.0737, 0.3442, 0.4861], ["O", 0.5659, 0.5612, 0.9671], ["O", 0.3105, 0.339, 0.2401], ["O", 0.4118, 0.8768, 0.1741], ["Si", 0.4312, 0.6336, 0.3073], ["Si", 0.7333, 0.3814, 0.6582], ["Si", 0.8135, 0.3662, 0.4261], ["Sr", 0.6438, 0.3103, 0.9146], ["O", 0.4047, 0.0248, 0.9309], ["O", 0.1178, 0.544, 0.8791], ["O", 0.2599, 0.4444, 0.4735], ["O", 0.0222, 0.1668, 0.6125], ["O", 0.7206, 0.6321, 0.1155], ["O", 0.8121, 0.4241, 0.553], ["Si", 0.425, 0.9967, 0.2459], ["Si", 0.8193, 0.6717, 0.0213], ["O", 0.6992, 0.1538, 0.2371], ["O", 0.7823, 0.8947, 0.7276], ["Si", 0.1292, 0.9412, 0.1375], ["Sr", 0.899, 0.4117, 0.125], ["Sr", 0.1022, 0.7409, 0.3833], ["Sr", 0.6366, 0.8225, 0.1631], ["O", 0.8731, 0.424, 0.3238], ["O", 0.8034, 0.0005, 0.1188], ["O", 0.5609, 0.8765, 0.5173], ["O", 0.4734, 0.2716, 0.4463]]}, "structure_after_r2scan": {"lattice_angstrom": [[11.808, -0.087, -0.045], [-0.087, 11.993, 0.115], [-0.045, 0.115, 11.548]], "sites_fractional": [["Sr", 0.5211, 0.3719, 0.2696], ["Si", 0.6768, 0.0601, 0.3461], ["Sr", 0.1708, 0.5682, 0.6863], ["O", 0.8966, 0.0156, 0.9148], ["Si", 0.1312, 0.0877, 0.6759], ["O", 0.3558, 0.031, 0.355], ["Si", 0.6073, 0.2515, 0.4905], ["Sr", 0.9292, 0.2045, 0.8587], ["O", 0.5754, 0.1279, 0.8326], ["O", 0.0208, 0.9001, 0.0619], ["O", 0.6413, 0.1196, 0.4663], ["Si", 0.5904, 0.7647, 0.4483], ["O", 0.4386, 0.9909, 0.7172], ["O", 0.37, 0.2021, 0.7841], ["O", 0.6049, 0.6541, 0.5306], ["O", 0.6536, 0.4921, 0.6881], ["Sr", 0.0851, 0.7275, 0.9402], ["O", 0.9302, 0.6238, 0.0469], ["Si", 0.2028, 0.3591, 0.1997], ["Si", 0.125, 0.4471, 0.4345], ["Si", 0.3441, 0.5493, 0.4778], ["Si", 0.8278, 0.8482, 0.3828], ["O", 0.7787, 0.9783, 0.3793], ["O", 0.7916, 0.6669, 0.6539], ["Sr", 0.3886, 0.8206, 0.8419], ["O", 0.0794, 0.5596, 0.4832], ["O", 0.0156, 0.3558, 0.9623], ["Si", 0.2547, 0.2327, 0.8513], ["Si", 0.0493, 0.1542, 0.259], ["O", 0.0655, 0.1602, 0.3982], ["O", 0.1229, 0.4253, 0.2944], ["O", 0.4517, 0.5238, 0.3897], ["O", 0.2165, 0.0137, 0.0729], ["O", 0.5663, 0.79, 0.954], ["O", 0.1882, 0.8386, 0.2069], ["Sr", 0.2913, 0.2175, 0.4298], ["O", 0.7059, 0.7806, 0.3698], ["Si", 0.8892, 0.9425, 0.0275], ["O", 0.8735, 0.2408, 0.4687], ["Si", 0.8108, 0.1459, 0.1492], ["Si", 0.6607, 0.6245, 0.6551], ["O", 0.1982, 0.7702, 0.7595], ["O", 0.9888, 0.7667, 0.699], ["O", 0.915, 0.8196, 0.2871], ["O", 0.9271, 0.1924, 0.2119], ["Si", 0.1321, 0.4239, 0.9466], ["Si", 0.448, 0.0894, 0.8104], ["O", 0.3019, 0.6468, 0.3835], ["O", 0.0939, 0.963, 0.7162], ["O", 0.1423, 0.2331, 0.197], ["O", 0.585, 0.6839, 0.756], ["Si", 0.6182, 0.6841, 0.8933], ["O", 0.1546, 0.8313, 0.5433], ["O", 0.1928, 0.4242, 0.0763], ["O", 0.5025, 0.7393, 0.3405], ["O", 0.5682, 0.9972, 0.281], ["O", 0.2165, 0.3608, 0.8493], ["O", 0.4152, 0.1035, 0.1436], ["O", 0.6849, 0.3318, 0.4048], ["O", 0.0705, 0.0244, 0.2383], ["O", 0.7847, 0.3353, 0.7842], ["Si", 0.8586, 0.788, 0.6465], ["O", 0.818, 0.8235, 0.0369], ["O", 0.2811, 0.2048, 0.9878], ["Si", 0.0036, 0.2235, 0.5029], ["Si", 0.6113, 0.55, 0.0958], ["Si", 0.3259, 0.0865, 0.0365], ["O", 0.656, 0.4247, 0.1033], ["O", 0.2734, 0.7958, 0.0064], ["O", 0.5207, 0.5722, 0.1966], ["O", 0.1511, 0.156, 0.7992], ["O", 0.6468, 0.2802, 0.6209], ["O", 0.79, 0.2253, 0.0396], ["Si", 0.3068, 0.7991, 0.1389], ["Sr", 0.648, 0.0012, 0.6626], ["Si", 0.1105, 0.8345, 0.6734], ["Sr", 0.3453, 0.9229, 0.5327], ["O", 0.354, 0.5884, 0.6065], ["O", 0.3506, 0.6805, 0.1821], ["O", 0.2328, 0.094, 0.5884], ["O", 0.8841, 0.8175, 0.5086], ["O", 0.7554, 0.6675, 0.9013], ["O", 0.074, 0.3398, 0.511], ["O", 0.5655, 0.5722, 0.9624], ["O", 0.3264, 0.3395, 0.2471], ["O", 0.4074, 0.8912, 0.1758], ["Si", 0.424, 0.633, 0.2956], ["Si", 0.732, 0.3832, 0.6666], ["Si", 0.8191, 0.3648, 0.4334], ["Sr", 0.6363, 0.3013, 0.9231], ["O", 0.3891, 0.0282, 0.9287], ["O", 0.1282, 0.5461, 0.8903], ["O", 0.2599, 0.4363, 0.4744], ["O", 0.0167, 0.1533, 0.6241], ["O", 0.7151, 0.6435, 0.1184], ["O", 0.8166, 0.421, 0.5619], ["Si", 0.4314, 0.0078, 0.2471], ["Si", 0.8163, 0.6872, 0.0267], ["O", 0.7121, 0.1534, 0.248], ["O", 0.79, 0.8822, 0.7042], ["Si", 0.1219, 0.9439, 0.1446], ["Sr", 0.8901, 0.4225, 0.1247], ["Sr", 0.0797, 0.7346, 0.3795], ["Sr", 0.6246, 0.8284, 0.1577], ["O", 0.8767, 0.4279, 0.3301], ["O", 0.8231, 0.0123, 0.1284], ["O", 0.5536, 0.8707, 0.5189], ["O", 0.4807, 0.2668, 0.453]]}, "run_times": ["r²SCAN and HSE06 on the channel's crystal in our DFT code (8 atoms): 8 s on 16 vCPUs (Intel Xeon).", "melt, quench and vibrations of the glass with PET-MAD, 6 runs (108 atoms): 1,005 to 2,732 s each on 4 vCPUs (AMD EPYC, Intel Xeon).", "r²SCAN relaxation of the glass in our DFT code, 6 runs (108 atoms): 101 to 425 s each on 16 vCPUs (AMD EPYC, Intel Xeon).", "levels of the glass in our DFT code, once with HSE06 and twice with dielectric-dependent PBE0, 6 runs (108 atoms): 180 to 678 s each on 16 vCPUs (AMD EPYC, Intel Xeon).", "melt and quench of the insulator on the channel with PET-MAD, 10 runs (288 atoms): 872 to 1,787 s each on 16 vCPUs (AMD EPYC, Intel Xeon).", "r²SCAN relaxation of the stack in our DFT code, 10 runs (384 atoms): 221 to 599 s each on 16 vCPUs (AMD EPYC, Intel Xeon)."]}